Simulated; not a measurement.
{"formula": "BaYZn3CoO7", "space_group": "Cmc2_1", "property": "Bader charges", "method": {"name": "r²SCAN+U (U = 2.3 eV on Co), with Bader's analysis of the density", "program": "our DFT code", "known_error": "In our tests on over 100 crystals, our DFT code's and VASP's mean charges of an element differed by 0.01 e in the median, and by about 0.3 e at most, in perchlorates, where our DFT code's match a calculation with all the electrons."}, "notes": ["Sites are numbered by element in the order of the structure's list, and are given only where an element's atoms differ by 0.05 e or more.", "A Bader charge is not an oxidation state: in a salt it's usually smaller, and in an alloy it also counts how the atoms share the space.", "Our own script averages the atoms' charges, and gives any maximum of the density on a bond between two like atoms of a non-metal or metalloid to those atoms.", "The remaining notes are on the crystal's structure and ground state.", "In our tests on oxides, the gap in r²SCAN with a U missed measured ones by 0.5 eV on average, and was about as often too wide as too narrow.", "r²SCAN+U can choose the wrong magnetic order, or give one to a crystal that really has none.", "With a U, an order of the d orbitals can distort a crystal far more than it really does."], "structure": {"cell": {"a": 6.314, "b": 11.074, "c": 10.251}, "sites": [["Ba", "4a", 0, 0.1833, 0], ["Y", "4a", 0, 0.1688, 0.3518], ["Zn", "4a", 0, 0.3297, 0.6714], ["Zn", "8b", 0.2416, 0.0819, 0.6696], ["Co", "4a", 0, 0.4991, 0.9223], ["O", "4a", 0, 0.0155, 0.2118], ["O", "4a", 0, 0.3429, 0.477], ["O", "4a", 0, 0.4997, 0.7357], ["O", "8b", 0.2305, 0.4073, 0.9769], ["O", "8b", 0.2455, 0.252, 0.224]], "relaxed_in": "r²SCAN+U (U = 2.3 eV on Co)", "starting_structure": "a calculated one from the Materials Project"}, "values": {"mean_charges_e": {"Ba": 1.61, "Y": 2.25, "Zn": 1.26, "Co": 1.6, "O": -1.32}, "charges_of_unlike_sites_e": {"O1": -1.36, "O2": -1.3, "O3": -1.27, "O4": -1.31, "O5": -1.36}, "mean_basin_volumes_Å3": {"Ba": 25.3, "Y": 12.4, "Zn": 10.6, "Co": 9.5, "O": 14.3}}, "ground_state": {"method": "r²SCAN+U", "program": "our DFT code", "energy_above_hull_meV_per_atom": 14, "magnetic_order": "antiferromagnetic"}, "notes_on_the_results": {"notes": ["The remaining notes are on the crystal's structure and ground state.", "The crystal's relaxation began in space group P6_3mc with 26 atoms in the primitive cell, and didn't keep that symmetry."]}, "run_times": {"this_property": ["Our DFT code, r²SCAN+U single point with Bader charges (52 atoms, 54 k-points, spin-polarised): 3.6 min on 16 vCPUs (AMD EPYC)."]}}